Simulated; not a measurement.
{"property": "capture of carriers at a defect's level", "host": "α-quartz SiO₂", "formula": "SiO2", "space_group": "P3_221", "defect": "N on a site of O next to an interstitial Cu", "symbol": "N_O–Cu_i", "level": "(-1/-2)", "method": "Every value is calculated by DFT, and not measured, in our plane-wave PAW DFT code. Each is under its method's name: the screened hybrid HSE06; DD-r²SCAN, which is r²SCAN with a share of 1/ε∞ = 0.417 of unscreened exact exchange; the middle-range hybrid HISS; or plain r²SCAN, whose gap is too narrow. The cell has 144 sites, on r²SCAN's lattice, with one mean-value k-point and smooth cutoffs centred on 510 eV (HSE06 and HISS) and 540 eV (DD-r²SCAN and r²SCAN). Each charge's start came from a search of many sites, shapes and spins in r²SCAN and HSE06, on an earlier build. HSE06 relaxed those starts. To find two states that a downhill path joins, one charge's structure is then given the other charge and relaxed. Each method relaxed both states at those spins, and followed each along the line through the minima, with closed shells kept unpolarised. Lower electronic states were searched for at both minima's structures, and not at the other points. The points take a looser SCF tolerance than the default, which moved a test's energy by under 0.2 meV. Where the carrier leaves its orbital on the defect, the difference of the two curves is extended as a straight line. Levels have Kumagai and Oba's correction (Phys. Rev. B 89, 195205), and count from that method's own band edges. The ions beyond the cell are added, as a second vibration that a point charge displaces, to the relaxation energies, Huang–Rhys factors, light, barriers and cross-sections. Cross-sections follow Alkauskas, Yan and Van de Walle (Phys. Rev. B 90, 075202), on each method's anharmonic curves. All take HSE06's electron–phonon coupling with the bands within 26 meV of the edge, uncorrected for the cell's charge, and a point charge's Sommerfeld factor at HSE06's harmonic mean mass. That analysis is by our own code. There is no spin–orbit coupling, dispersion term, vibrational entropy or narrowing of the gap by vibrations.", "lab_check": {"result": "This kind missed most of the marks that were set before it was compared with measurements. Only its levels passed. The figures are HSE06's, mostly for Si, Ge and GaN, and no gate oxide or silicon nitride was checked.", "levels": "Passed in HSE06 and DD-r²SCAN, and missed in the other two. 55 of 57 were found, and missed by 0.13 eV on average (10% of the gap), and by up to 0.67. DD-r²SCAN's missed by 0.13, HISS's by 0.18 and r²SCAN's by 0.28. Differences within a host missed by 0.14 eV, which is 90% of their mean size, though those over 0.2 eV had the right sign in 93% of pairs. The only three in oxides (Ga₂O₃ and ZnO) were all about 0.4 eV too shallow (34 to 71% of their depth). HSE06's gaps of GaN and AlN are 8% too narrow, and the other hybrids' 5 to 16% too wide. Oxides' gaps may be further off.", "relaxation_energies": "Missed. 20 were too large by 0.17 eV on average (53% of the measured mean), as an offset and not a factor, and the other hybrids' were larger still. In GaN about 0.07 eV of that comes from how the measured ones are defined. Changes within a host were good to 28%, and those over 0.1 eV had the right sign in 96% of pairs. Ten phonon energies were 37% too low, largely as they leave out the ions beyond the cell.", "light": "Missed. All 16 energies were too low, by 0.45 eV on average (17%; DD-r²SCAN's missed by 12% and HISS's by 11%) and by up to 1.3 in ZnO, though changes over 0.2 eV within a host all had the right sign. Ten widths in GaN were within 11% on average, but their order was unreliable.", "cross_sections": "Missed badly. 30 of 44 got a value. The 16 that release under three times their relaxation energy were off by a median factor of 10, and by up to 10⁵. The other 14 were off by a median factor of about 6,000, and by up to 10¹⁰ or more, nearly all too low, as were all 7 at attractive centres.", "barriers": "Missed. The cross-sections' own had a value for only 11, which missed by 0.02 eV on average, or as much as their size. Of the 16 classical barriers on the curves, 8 were under 0.1 eV, and the rest were 0.12 to 2.3 eV. So a high barrier or a small cross-section here doesn't show that the real capture is slow."}, "known_error": "A random sample, of 69 levels of 25 defects, was repeated in HSE06 in a cell about twice as large, at one k-point. In gaps over 2 eV the levels moved by 0.3% of the gap on average, the relaxation energies by 1.5% of their mean and the barriers by 5% of theirs. In narrower gaps those were 1.3%, 7% and 27%, the last mostly in a few cases. Cross-sections typically moved under twofold, but at worst by over 10⁵ (in Ge). By the later, fuller set of those repeats, about one in nine distances between the minima, and one in seven Huang–Rhys factors, moved by 10% or more. Searching 26 crossings in all coordinates changed their barriers by about 20% of their mean, and lowered 5 by over 0.1 eV. In a small cell, VASP's HSE06 repeated 172 sums of the two relaxation energies to 0.3% of their mean in the wider gaps, and to 0.5% in the narrower. In one more it ended in another electronic state, and was 55% higher. A barrier that rests on an extended curve is rough. Searching 61 defects again, with three times the random moves, found a lower state at 7 of their 183 stable charges (4%).", "definitions": "Q is the mass-weighted distance along the straight line from the higher charge's minimum (x = 0) to the lower's (x = 1). A charge's relaxation energy is its energy at the other's structure above its own minimum. Its phonon energy is from the cell's curvature along Q about that minimum, and its Huang–Rhys factor counts the phonons in its relaxation. A barrier on the curves is the least classical energy at which the two states meet, with the carrier at its band's edge. Tunnelling or a crossing off the line can make a real activation energy far lower, and a repulsive centre's field adds to it. Marcus's is (released − λ)²/4λ, for the mean relaxation energy λ, where the two are within twofold. A capture is inverted if it releases more than the final charge's relaxation energy. Light's energies are vertical ones, between the level and that band's edge. They're given where they lie in the gap and both charges keep the carrier on the defect, and don't show that it glows. A width is at half height, for a Gaussian. It takes one vibration along the line for all those in the cell, and so is narrower than they would give wherever soft and stiff ones both take part. A cross-section is for direct capture by many phonons alone, into one final structure, and is the coefficient over √(3kT/m), with the density-of-states mass. It leaves out capture through excited or hydrogen-like states, other vibrations, Auger capture and light, so a real one can be far larger. The carrier is taken to be in its band, though many oxides trap holes by themselves. A host's atom between the sites, with an empty site beside it, has sometimes just swung aside by about 1 Å, with its bonds whole. A small v is a vacancy.", "notes_with_values_in_HSE06_unless_they_name_another_method": ["Some of these results are doubtful; see the notes after them."], "band_gap_eV": {"HSE06": 7.82, "DD-r²SCAN": 10.58, "HISS": 8.97, "r²SCAN": 6.61}, "level_above_valence_band_eV": {"HSE06": 6.59, "DD-r²SCAN": 8.57, "HISS": 7.43, "r²SCAN": 5.69}, "distance_between_the_minima_u½Å": {"HSE06": 3.1, "DD-r²SCAN": 2.98, "HISS": 3.09, "r²SCAN": 4.08}, "longest_move_of_an_atom_Å": {"HSE06": 0.29, "DD-r²SCAN": 0.28, "HISS": 0.3, "r²SCAN": 0.35}, "part_of_each_relaxation_energy_from_ions_beyond_the_cell_eV": 0.33, "states": [{"charge": -1, "net_spin_μB": 1, "structure_in_HSE06": "One Cu lies between the sites, with 1 N at 1.90 Å, 3 Si at 2.31 to 2.88 Å and 3 O at 2.39 to 2.70 Å. One N lies on a 2-fold site of O, with 2 Si at 1.64 Å and 1 Cu at 1.90 Å. Those two atoms are 1.90 Å apart.", "relaxation_energy_eV": {"HSE06": 1.5, "DD-r²SCAN": 1.63, "HISS": 1.61, "r²SCAN": 1.44}, "phonon_energy_meV": {"HSE06": 32, "DD-r²SCAN": 35, "HISS": 33, "r²SCAN": 25}, "Huang_Rhys_factor": {"HSE06": 39.0, "DD-r²SCAN": 40.0, "HISS": 41.0, "r²SCAN": 47.0}}, {"charge": -2, "net_spin_μB": 0, "structure_in_HSE06": "One Cu lies between the sites, with 1 N at 1.92 Å, 2 Si at 2.21 to 2.76 Å and 2 O at 2.63 to 2.81 Å. One N lies on a 2-fold site of O, with 2 Si at 1.63 to 1.64 Å and 1 Cu at 1.92 Å. Those two atoms are 1.92 Å apart.", "relaxation_energy_eV": {"HSE06": 1.65, "DD-r²SCAN": 1.77, "HISS": 1.79, "r²SCAN": 1.68}, "phonon_energy_meV": {"HSE06": 35, "DD-r²SCAN": 38, "HISS": 37, "r²SCAN": 27}, "Huang_Rhys_factor": {"HSE06": 40.0, "DD-r²SCAN": 41.0, "HISS": 43.0, "r²SCAN": 52.0}}], "electron_capture": {"reaction": "N_O–Cu_i(-1) + e⁻ → N_O–Cu_i(-2)", "centre": "repulsive", "energy_released_eV": {"HSE06": 1.23, "DD-r²SCAN": 2.01, "HISS": 1.54, "r²SCAN": 0.91}, "barrier_on_the_curves_eV": {"HSE06": 0.03, "DD-r²SCAN": 0.01, "HISS": 0.01, "r²SCAN": 0.09}, "Marcus's_barrier_eV": {"HSE06": 0.02, "DD-r²SCAN": 0.01, "HISS": 0.0, "r²SCAN": 0.07}, "emitted_light_eV": {"DD-r²SCAN": 0.24}, "absorbed_light_that_frees_the_carrier_eV": {"HSE06": 2.73, "DD-r²SCAN": 3.64, "HISS": 3.15, "r²SCAN": 2.35}, "doubts_on_the_cross_section": "A point charge overstates the repulsion of so heavy or weakly screened a carrier.", "direct_multiphonon_cross_section_at_300_K_cm²": {"HSE06": 1.1e-18, "DD-r²SCAN": 2.3e-18, "HISS": 2e-18, "r²SCAN": 1.9e-19}, "its_range_among_the_hybrids_in_decades": 0.3, "in_HSE06": {"coupling_eV_per_u½Å": 0.085, "coupling_taken_at": "N_O–Cu_i(-2)", "Sommerfeld_factor_at_300_K": 3.5e-05, "coefficient_at_300_K_cm³_per_s": 1.9e-11, "cross_section_cm²": {"150 K": 4.8e-20, "450 K": 4.8e-18}, "its_activation_energy_near_300_K_eV": 0.1}}, "hole_capture": {"reaction": "N_O–Cu_i(-2) + h⁺ → N_O–Cu_i(-1)", "centre": "attractive", "energy_released_eV": {"HSE06": 6.59, "DD-r²SCAN": 8.57, "HISS": 7.43, "r²SCAN": 5.69}, "barrier_rests_on_an_extended_curve_in": "HSE06, DD-r²SCAN and r²SCAN", "barrier_on_the_curves_eV": {"HSE06": "over 2.5", "DD-r²SCAN": "over 2.5", "HISS": "over 2.5", "r²SCAN": "over 2.5"}, "Marcus's_barrier_eV": {"HSE06": "over 2.5", "DD-r²SCAN": "over 2.5", "HISS": "over 2.5", "r²SCAN": "over 2.5"}, "emitted_light_eV": {"HSE06": 5.09, "DD-r²SCAN": 6.94, "HISS": 5.83, "r²SCAN": 4.25}, "its_width_at_0_K_eV": {"HSE06": 0.64, "DD-r²SCAN": 0.68, "HISS": 0.66, "r²SCAN": 0.58}, "absorbed_light_that_frees_the_carrier_eV": {"DD-r²SCAN": 10.34}, "doubts_on_the_cross_section": "In HSE06 the capture releases over three times its relaxation energy, where one vibration gives far too little, and other routes usually take over. An attractive centre often captures much faster through its hydrogen-like states.", "direct_multiphonon_cross_section_at_300_K_cm²": {"HSE06": "under 1e-24", "DD-r²SCAN": "under 1e-24", "HISS": "under 1e-24", "r²SCAN": "under 1e-24"}, "in_HSE06": {"coupling_eV_per_u½Å": 0.022, "coupling_taken_at": "N_O–Cu_i(-1)", "Sommerfeld_factor_at_300_K": 130.0}}, "agreement_between_methods": {"the_level_lies": {"in the gap's upper half": "HSE06, DD-r²SCAN, HISS and r²SCAN"}, "the_lower_barrier_on_the_curves_is": {"the electron's": "HSE06, DD-r²SCAN, HISS and r²SCAN"}, "the_electron's_capture_is": {"not inverted": "HSE06, HISS and r²SCAN", "inverted": "DD-r²SCAN"}, "the_hole's_capture_is": {"inverted": "HSE06, DD-r²SCAN, HISS and r²SCAN"}, "range_of_λ_among_the_hybrids_as_percent_of_its_mean": 8}, "atoms_in_HSE06": {"orbital_that_takes_the_carrier": "By Löwdin's projections at x = 0.5 and one k-point, which can make like atoms differ, it has 31% on Cu1 (mostly s), 30% on Si3 (mostly p), 13% on O1 (mostly p) and 12% on O2 (mostly p), and 1% on the half of the atoms that is furthest from the defect.", "bonds_and_near_distances_that_change_most_Å_from_-1_to_-2": ["O1–Cu1 2.393 → 2.813", "Si3–Cu1 2.314 → 2.205", "O2–Si3 1.709 → 1.809", "Si3–O1 1.740 → 1.828", "O3–Si3 1.647 → 1.702", "Si3–O4 1.649 → 1.703"], "columns": "atom | place at x = 0, in Å from the defect's middle | move to x = 1, in Å | moments at x = 0 and 1, in μB | Bader charges likewise", "nearest_atoms": ["Cu1 | -0.86 0.38 0.13 | 0.06 -0.06 0.15 | 0.27 0.00 | 0.31 0.07", "N1 | 0.86 -0.38 -0.13 | 0.07 -0.01 0.02 | 0.03 0.00 | -2.23 -2.27", "Si1 | 1.86 0.73 0.52 | 0.06 0.00 0.00 | 0.01 0.00 | 3.31 3.31", "Si2 | 0.74 -1.56 -1.27 | -0.01 0.01 0.02 | 0.00 0.00 | 3.31 3.31", "Si3 | -3.11 0.72 0.53 | 0.15 0.00 -0.02 | 0.25 0.00 | 2.90 2.47", "O1 | -2.67 1.53 -0.94 | -0.23 0.07 -0.15 | 0.16 0.00 | -1.64 -1.67", "O2 | -2.74 -0.02 2.03 | -0.21 -0.07 0.10 | 0.13 0.00 | -1.66 -1.67", "O3 | -4.13 -0.40 -0.12 | 0.04 0.00 0.01 | 0.02 0.00 | -1.67 -1.67", "O4 | -4.07 1.92 1.13 | 0.09 0.01 -0.01 | 0.01 0.00 | -1.67 -1.67"]}, "curves_in_HSE06": {"columns": "x | Q in u½Å | the cell's energy in eV above its own minimum, of N_O–Cu_i(-1) | of N_O–Cu_i(-2). Brackets mark a point that the curve leaves out, as one charge's electrons are changing their state there or before it, and a dash one that wasn't obtained.", "points": ["-2.16 | -6.71 | 4.341 | –", "-1.18 | -3.65 | 1.252 | (3.614)", "-0.73 | -2.27 | 0.576 | (2.985)", "-0.34 | -1.07 | 0.135 | (2.167)", "0.00 | 0.00 | 0.000 | 1.321", "0.25 | 0.78 | 0.073 | 0.772", "0.50 | 1.55 | 0.294 | 0.350", "0.75 | 2.33 | 0.660 | 0.088", "1.00 | 3.10 | 1.166 | 0.000", "1.32 | 4.08 | 1.992 | 0.139", "1.66 | 5.14 | 3.089 | 0.592", "2.02 | 6.26 | 4.454 | 1.384", "2.41 | 7.49 | (6.138) | 2.576"]}, "host_crystal": {"primitive_cell_Å": ["4.9192 0.0000 0.0000", "-2.4596 4.2602 0.0000", "0.0000 0.0000 5.4160"], "supercell_matrix": [[-2, 1, 0], [-2, -3, 0], [2, 1, 2]], "nearest_image_Å": 13, "means_over_directions_in_r²SCAN": {"optical_permittivity": 2.4, "static_permittivity": 4.5, "mean_longitudinal_optical_phonon_meV": 124}, "masses_of_one_band_and_valley_in_HSE06": {"electron": {"density_of_states": 0.49, "harmonic_mean": 0.49}, "hole": {"density_of_states": 4.2, "harmonic_mean": 3.0}}}, "notes_on_the_results": {"notes_with_values_in_HSE06_unless_they_name_another_method": ["N_O–Cu_i(-1) is never the lowest charge (a negative U), by at least 0.63 eV: 0 and -2 are equal at 6.82 eV from the valence band's edge.", "This N_O–Cu_i(-2) lies 0.41 eV above the lowest that was found at that charge, and so is metastable. The level between the two charges' lowest states is at 6.19 eV from the valence band's edge.", "A level that involves a strongly relaxed state can depend on the cell. "]}, "run_times": ["HSE06 relaxation and search for lower electronic states in our DFT code, 4 runs (145 atoms): 21 to 35 s each on one H100.", "HSE06 in our DFT code: both charges' relaxations, the points of both curves, and the searches for lower electronic states (145 atoms): 153 s on one H100.", "HSE06 relaxation of the perfect supercell, and band edges in the primitive cell, in our DFT code (144 atoms): 15 s on one H200.", "HSE06 electron–phonon couplings with the band edges in our DFT code (145 atoms): 110 s on one H100.", "DD-r²SCAN in our DFT code: both charges' relaxations, the points of both curves, and the searches for lower electronic states (145 atoms): 236 s on one H100.", "DD-r²SCAN relaxation of the perfect supercell, and band edges in the primitive cell, in our DFT code (144 atoms): 14 s on one H200.", "HISS in our DFT code: both charges' relaxations, the points of both curves, and the searches for lower electronic states (145 atoms): 199 s on one H100.", "HISS relaxation of the perfect supercell, and band edges in the primitive cell, in our DFT code (144 atoms): 24 s on one H200.", "r²SCAN in our DFT code: both charges' relaxations, the points of both curves, and the searches for lower electronic states (145 atoms): 690 s on 32 vCPUs (AMD EPYC 9755).", "r²SCAN relaxation of the perfect supercell, and band edges in the primitive cell, in our DFT code (144 atoms): 10 s on 32 vCPUs (AMD EPYC)."]}